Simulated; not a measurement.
{"formula": "MgPd5P", "space_group": "P4/mmm", "property": "electric field gradients and quadrupole couplings", "method": {"name": "r²SCAN", "program": "dft", "known_error": "In our tests on 74 crystals, 83 quadrupole couplings of various elements lay typically 10% from the measured ones, and within 25% four times in five, though small ones can be far off."}, "notes": ["The gradients are for atoms at rest. Vzz is the tensor's principal value of largest size. A coupling is the size of eQVzz/h, for the isotope's tabulated quadrupole moment Q (Stone, IAEA, INDC(NDS)-0833, 2021). A site's number counts its element's sites in the structure's order."], "caution": "Some of these results are doubtful; see the notes after them.", "structure": {"cell": {"a": 3.907, "c": 6.909}, "sites": [["Mg", "1a", 0, 0, 0], ["Pd", "1c", 0.5, 0.5, 0], ["Pd", "4i", 0, 0.5, 0.2962], ["P", "1d", 0.5, 0.5, 0.5]], "relaxed_in": "r²SCAN", "starting_structure": "a calculated one from the Materials Project"}, "values": {"sites": {"Mg": {"Vzz_1e21_V_per_m2": -0.08, "asymmetry": 0.0, "Vzz_axis": "along c", "isotope": "25Mg", "quadrupole_coupling_size_MHz": 0.365, "highest_NQR_line_MHz": 0.109}, "Pd1": {"Vzz_1e21_V_per_m2": null}, "Pd2": {"Vzz_1e21_V_per_m2": null}, "P": {"Vzz_1e21_V_per_m2": 0.65, "asymmetry": 0.0}}}, "ground_state": {"method": "r²SCAN", "program": "dft", "energy_above_hull_meV_per_atom": 0, "magnetic_order": "none"}, "notes_on_the_results": {"notes": ["In 10²¹ V/m², Vzz comes out as −6.51 (asymmetry 0.00) at Pd1 and +0.33 (asymmetry 0.72) at Pd2. That isn't given as a value, since it's what is left of large parts that cancel, on which our codes have disagreed.", "At P, a coarser mesh of k-points may change the gradient by up to a quarter, or by 0.04 × 10²¹ V/m² where it is small."]}, "run_times": {"this_property": ["r²SCAN single point with electric field gradients (7 atoms, 3,600 k-points): 11 s on 16 vCPUs (Intel Xeon).", "r²SCAN single point with electric field gradients (7 atoms, 1,728 k-points): 13 s on 4 vCPUs (AMD EPYC).", "Together these used 3.8 vCPU-minutes."]}}